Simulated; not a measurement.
{"formula": "ZnMnAs2O7", "space_group": "P2_1/c", "property": "effective masses", "method": {"name": "r²SCAN+U without spin–orbit coupling or phonons, as the bare bands' conductivity masses, averaged over each edge's carriers at 300 K", "program": "The DFT code and BoltzTraP2 26.3.1"}, "notes": ["A carrier's mass is the harmonic mean over directions.", "The distance to the next band is the least at one k-point, among the states within 0.1 eV of the edge.", "The moments are held in their order, which a real crystal may have lost at 300 K. Another order, even of nearly the same energy, can halve or double a heavy mass.", "Values are capped at 50 mₑ. A heavier mass is only rough, and the interpolation's noise can make it far too light.", "These masses can depend strongly on the U, and with the same U two codes differed by a quarter in one of our tests. Real carriers in such a crystal may hop as small polarons, which are left out.", "Coordinates of k are in the reciprocal axes of the conventional cell.", "The remaining notes are on the crystal's structure and ground state.", "In our tests on oxides of divalent Mn or Ni, the gap in r²SCAN with a U was mostly too narrow, by up to 1.8 eV.", "r²SCAN+U can choose the wrong magnetic order, or give one to a crystal that really has none."], "caution": "Some of these results are doubtful; see the notes after them.", "values": {"electron_mass_mₑ": 0.36, "electron_masses_by_direction_mₑ": {"at 10° from the normal to the ab plane": 0.33, "at 10° from a": 0.36, "along b": 0.38}, "electron_density_of_states_mass_mₑ": 0.35, "effective_density_of_conduction_states_at_300_K_per_cm3": 5.2e+18, "conduction_bottom_at": "Γ", "distance_to_the_next_conduction_band_of_its_spin_eV": 1.86, "hole_mass_mₑ": 6.3, "hole_masses_by_direction_mₑ": {"along b": 2.8, "along a": 8.8, "normal to the ab plane": "over 50"}, "hole_density_of_states_mass_mₑ": 6.5, "effective_density_of_valence_states_at_300_K_per_cm3": 4.1e+20, "valence_top_at": "zone-boundary point k = (0.5, 0, 0)", "distance_to_the_next_valence_band_of_its_spin_eV": 0.06}, "structure": {"cell": {"a": 7.29, "b": 8.653, "c": 9.575, "beta": 116.89}, "sites": [["Zn", "4e", 0.2419, 0.0594, 0.1233], ["Mn", "4e", 0.2579, 0.0555, 0.6247], ["As", "4e", 0.0225, 0.74, 0.7154], ["As", "4e", 0.4816, 0.7465, 0.04], ["O", "4e", 0.0065, 0.5804, 0.6106], ["O", "4e", 0.1485, 0.2464, 0.7122], ["O", "4e", 0.0334, 0.598, 0.1243], ["O", "4e", 0.247, 0.7025, 0.8831], ["O", "4e", 0.3562, 0.2536, 0.5404], ["O", "4e", 0.4645, 0.5898, 0.626], ["O", "4e", 0.4948, 0.087, 0.3528]], "relaxed_in": "r²SCAN+U (U = 1.7 eV on Mn)", "starting_structure": "a calculated one from the Materials Project"}, "ground_state": {"method": "r²SCAN+U", "program": "dft", "energy_above_hull_meV_per_atom": 11, "magnetic_order": "antiferromagnetic"}, "notes_on_the_results": {"notes": ["Holes, whose edge lies at the zone-boundary point k = (0.5, 0, 0): 2.81 mₑ along b, 8.78 along a and 250 normal to the ab plane, with a harmonic mean of 6.34. Their density-of-states mass, with all bands and valleys, is 6.46 mₑ. At the edge's own wavevector, the next band of its spin lies 0.16 eV lower. Among the states within 0.1 eV of the edge, that vertical distance falls to about 0.06 eV.", "The remaining notes are on the crystal's structure and ground state.", "The crystal's relaxation moved far from the starting structure."], "on_the_method": {"known_error": "We have no test on magnets or on bands as narrow as its holes', whose masses depend strongly on the functional and the U, and whose real carriers often hop as small polarons."}}, "run_times": {"this_property": ["r²SCAN+U single point with band energies, 6 runs (44 atoms, 72 k-points, spin-polarised): from 78 s (bands at 50 k-points) to 5.5 min (bands at 320 k-points) on 16 vCPUs (AMD EPYC), summing to 20 min.", "BoltzTraP2, band interpolation and Boltzmann transport (44 atoms, 6 bands, 624 irreducible k-points): 22 s on 4 vCPUs (AMD EPYC).", "Together these used 5.3 vCPU-hours."]}}